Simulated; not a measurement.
{"property": "adsorption energy", "adsorbate": "RuCpEt(CO)2", "adsorbate_name": "dicarbonyl(cyclopentadienyl)(ethyl)ruthenium", "adsorbate_formula": "C9H10O2Ru", "surface": "bare monoclinic WO₃(001)", "series": ["Adsorption of compounds of Ru on bare monoclinic WO₃(001), changing the ligands"], "definition": "The energy of the slab with one adsorbate, less those of the relaxed clean slab and the free adsorbate, so that a negative one means binding. It has no zero-point, thermal or spin–orbit term.", "method": "Plane-wave PAW DFT, with a dipole correction and Gaussian smearing of 0.01 eV, extrapolated to none. r²SCAN+rVV10 relaxed the slabs at a cutoff of 570 eV with a shifted 2×2 mesh. rev-vdW-DF2, RPBE-D3, HSE06-D3 and ωB97M-V are self-consistent single points on those structures, at 510 eV (570 for ωB97M-V). D3 is the dftd3 library's, with zero damping for RPBE and Becke–Johnson damping for HSE06. The free adsorbate is in a box, at Γ, relaxed from a conformer that the learned potential OrbMol chose. The DFT code's cutoffs are the middle of a smooth edge, and its single points have its search for lower electronic states. The slab's runs have no spin, and that with the adsorbate was tested for a magnetic state.", "slab": "The slab was cut from the bulk crystal, with 4 layers of octahedra, of which the lowest 2 are held. Half of the outer W keep their upright O. Its back is bare and relaxed. Its cell has 96 O and 32 W, and one adsorbate on one side, which is 0.92 per nm².", "search": "The learned potential PET-MAD with D3 and another learned potential proposed poses from 240 starts and 48 further moves. DFT took a few steps in 14 trials, and went on to relax 5. The search was for the whole molecule, and didn't look for its reactions, whose products may lie much lower. A further search with PET-MAD, from 80 more starts, let the molecule's ligands slip on its metal, and DFT's trials include its best whole poses. Starts were put in contact, so a barrier may lie between the gas and a structure here.", "known_errors": "Against 25 measured energies of small molecules on bare MgO, TiO₂ and ZnO, r²SCAN+rVV10 passed our check. It missed them by 0.12 eV on average (20% of their mean), always binding too strongly, and changes between like cases by 0.08 eV (23%). The other methods' errors in the energies were 9% in rev-vdW-DF2, 17% in RPBE-D3, 24% in HSE06-D3 and 19% in ωB97M-V. None of those adsorbates had Ru, so this case counts as unchecked. In 76 adsorptions of molecules on silicon and, less often, its oxide and nitride, mostly weak ones, the mean differences from our values corrected to CCSD(T) were 8% (0.05 eV) for r²SCAN+rVV10, 10% for rev-vdW-DF2, 12% for ωB97M-V, 15% for RPBE-D3 and 17% for HSE06-D3. In 70 random cases, two searches that were at least as thorough as this one differed by over 0.05 eV in five (by up to 1.2 eV, or about 50%), and in a sixth only one of them found a minimum with the molecule whole. So a lower structure is missed in a few per cent or more. In 25 cases, 1.3 to 2 times the area moved the energy by 0.02 eV on average (1%), and 0.19 at most. In 27 cases on nine crystalline faces, a slab half as thick again moved it by 0.01 eV on average (1%) and 0.08 at most, but on rutile TiO₂(110) the thickness moved it by up to 0.3 eV (12%).", "notes": ["The crystal's relaxed lattice is up to 2.5% from the measured one (Acta Cryst. B 25, 1420), and the slab's W planes lie 3 to 4% further apart than in that relaxed crystal."], "adsorption_energy_eV": {"r²SCAN+rVV10": -1.1, "rev-vdW-DF2": -0.82, "RPBE-D3": -0.76, "HSE06-D3": -1.04, "ωB97M-V": -1.01}, "agreement": "The 5 functionals agree on the sign. They span 0.34 eV, or 31% of r²SCAN+rVV10's value.", "log10_of_the_desorption_rate_per_s": {"about": "Only an estimate, which takes the binding energy for the barrier. Its prefactor of 1e16 per second is assumed, and could be off by two or three powers of ten. Each 0.1 eV of error in the energy is about another, and r²SCAN+rVV10 mostly binds too strongly, so the true rate is probably higher, and may lie outside the range. A reaction may come first.", "150 °C": {"r²SCAN+rVV10": 3, "range_over_the_functionals": [3, 7]}, "300 °C": {"r²SCAN+rVV10": 6, "range_over_the_functionals": [6, 9]}}, "in_r²SCAN+rVV10": {"geometry": {"about": "A bond here is a distance within 0.4 Å of the sum of two covalent radii, or 0.3 Å with H.", "binding": "1 of its O is bonded to 1 W of the surface.", "bonds_to_the_surface": {"adsorbate O (which had bonds to 1 C) to surface W (which had bonds to 5 O)": {"ang": [2.47], "bond_index_ICOBI": [0.14]}}, "height_of_its_lowest_O_over_the_outermost_O_ang": 0.09, "its_most_changed_bonds_free_and_adsorbed_ang": {"Ru–C": [[1.847, 1.823], [2.29, 2.304], [2.288, 2.294], [1.847, 1.853]], "C–O": [[1.152, 1.17], [1.152, 1.157]]}, "largest_move_in_the_slab_but_for_H_ang": {"O": 0.18}, "shortest_distance_to_its_periodic_images_ang": 4.57}, "parts_of_the_energy_eV": {"straining_the_slab": 0.14, "straining_the_adsorbate": 0.06, "between_its_periodic_images_without_the_slab": 0.0, "joining_the_two_in_those_shapes": -1.3}, "rVV10's_term_within_the_whole_eV": -0.56, "bader_charges_e": {"net_on_the_adsorbate's_atoms": 0.06, "at_its_closest_bonds_before_and_after": {"adsorbate O (which had bonds to 1 C)": [-1.2, -1.25], "surface W (which had bonds to 5 O)": [3.13, 3.15]}}, "dipole_of_the_free_adsorbate_debye": 3.34, "shift_of_the_vacuum_level_on_adsorption_eV": -1.33, "other_relaxed_structures": [{"binding": "1 of its O is bonded to 1 W of the surface.", "closest_bonds": ["adsorbate O (which had bonds to 1 C) to surface W (which had bonds to 5 O), 2.39 Å"], "energy_from_the_same_zero_eV": -1.07}, {"binding": "No atom of it is within bonding distance of the surface, and it has no ordinary hydrogen bond.", "energy_from_the_same_zero_eV": -0.8}], "structure": {"about": "In Å, from the slab's nearest atom, with z along the outward normal.", "cell_ang": [[10.416, 0.0, 0.0], [-0.042, 10.416, 0.0], [0.0, 0.0, 37.0]], "adsorbate": ["Ru 0.63 -2.76 2.26", "C 2.13 -3.98 3.50", "C 1.44 -4.89 2.64", "C 0.07 -4.86 2.99", "C -0.10 -3.94 4.08", "C 1.18 -3.41 4.39", "H 3.19 -3.77 3.48", "H 1.88 -5.47 1.85", "H -0.72 -5.42 2.51", "H -1.03 -3.71 4.58", "H 1.39 -2.67 5.15", "C 1.78 -0.10 3.33", "C 0.45 -0.78 3.07", "H 1.64 0.85 3.86", "H 2.31 0.12 2.40", "H 2.45 -0.72 3.94", "H -0.15 -0.17 2.40", "H -0.12 -0.92 3.99", "C 1.75 -2.17 0.94", "O 2.51 -1.87 0.11", "C -0.84 -2.46 1.17", "O -1.76 -2.34 0.48"], "nearest_atoms_of_the_slab": ["O 0.00 0.00 0.00", "W 2.59 -2.32 -2.32", "O -0.37 -5.06 -0.04", "O 1.40 -0.87 -2.21", "O 1.12 -3.43 -1.71", "O 4.02 -1.16 -2.18", "O 3.71 -3.74 -1.74", "W -2.64 -2.31 -2.34", "O -1.23 -1.12 -2.21", "O -1.49 -3.76 -2.19", "O 4.87 0.26 0.05", "O -4.00 -3.46 -1.62", "O -3.78 -0.91 -1.70", "O 1.48 -6.11 -1.75", "O 5.16 -5.24 0.05", "W -0.01 0.33 -1.66", "W 0.00 -4.93 -1.69", "W 5.19 0.30 -1.61"]}}, "orbital_levels_from_the_vacuum_eV": {"about": "A thin slab's edges differ from a thick crystal's, and may be those of either face. An empty level within 1.2 eV of the vacuum is left out.", "r²SCAN+rVV10": {"clean_slab_over_the_whole_zone": {"highest_filled": -8.24, "lowest_empty": -6.9}, "free_adsorbate": {"highest_filled": -5.7, "lowest_empty": -1.58}, "clean_slab_on_the_mesh": {"highest_filled": -8.37, "lowest_empty": -6.31}, "with_the_adsorbate_on_the_mesh": {"highest_filled": -5.54, "lowest_empty": -4.98, "shares_of_those_on_the_adsorbate": [0.97, 0.0]}}, "HSE06": {"clean_slab_over_the_whole_zone": {"highest_filled": -8.99, "lowest_empty": -6.78}, "free_adsorbate": {"highest_filled": -6.2}, "clean_slab_on_the_mesh": {"highest_filled": -9.12, "lowest_empty": -6.17}, "with_the_adsorbate_on_the_mesh": {"highest_filled": -6.02, "lowest_empty": -4.9, "shares_of_those_on_the_adsorbate": [0.98, 0.0]}}}, "runs_below": "They are those on the slab with its adsorbate, and any that ran out of memory. The references' had like inputs, and are left out with their warnings. The first steps were stopped after six on purpose, which the DFT code can call a failure.", "run_times": ["relaxations with a learned potential, and not DFT (150 atoms): 65 s on one shared H100.", "search for poses with the learned potential PET-MAD-S 1.6.0 and D3, 2 runs (150 atoms): 2,023 to 4,132 s each on 16 vCPUs (AMD EPYC).", "r²SCAN+rVV10 first steps from several poses in the DFT code, 4 runs (150 atoms): 955 to 6,227 s each on 8 vCPUs (AMD EPYC, Intel Xeon).", "r²SCAN+rVV10 relaxation, 5 runs (150 atoms): 555 to 1,175 s each on 8 vCPUs (AMD EPYC).", "r²SCAN+rVV10 single point, 3 runs (150 atoms): 963 to 2,073 s each on 16 vCPUs (AMD EPYC, Intel Xeon).", "rev-vdW-DF2 and RPBE single points (150 atoms): 237 s on 8 vCPUs (Intel Xeon).", "HSE06 single point (150 atoms): 2,113 s on 16 vCPUs (Intel Xeon).", "run in the DFT code that needed more memory: 2,454 s on 16 vCPUs (AMD EPYC).", "ωB97M-V single point (150 atoms): 2,867 s on 32 vCPUs (AMD EPYC)."]}